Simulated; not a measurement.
{"property": "core-level binding energies and their shifts (XPS)", "surface": "bare NiSi(010), in the setting Pnma, whose b is the shortest axis", "species": "GaCl3 (gallium trichloride), adsorbed whole. Its Ga is bonded to 1 Si of the surface; 1 of its Cl is bonded to 1 Ni of the surface; 1 of its Cl is bonded to 1 Si of the surface.", "structure_from": "r²SCAN+rVV10 in our DFT code relaxed it, after a search with a learned potential. It's the lowest structure found in which the adsorbate stays whole, but the search also met a lower product of a reaction. In that functional it lies at -2.85 eV from the clean slab and the free adsorbate.", "series": ["Core levels after adsorption of compounds of Ga on bare NiSi(010), in the setting Pnma, whose b is the shortest axis, changing the ligands", "Core levels after adsorption of the compounds MCl3 on bare NiSi(010), in the setting Pnma, whose b is the shortest axis, changing the central atom M", "Core levels after adsorption of GaCl3 on bare silicides and aluminides, changing the compound"], "slab": "The slab was cut from the bulk crystal, with 5 atomic layers. The lowest 2 are held at the bulk's places. Here its cell has 40 Ni, 40 Si, Ga and 3 Cl in all, on 1.13 nm², which makes 0.89 of the added species per nm². This five-layer slab takes a (1×2) distortion of up to 0.5 Å, which is calculated and not a measured one, and an adsorbate can change it. The clean face is metastable, as a rearranged form of a slab of 80 atoms lies about 0.1 eV lower in r²SCAN+rVV10.", "definition": "A binding energy is the energy that takes one electron out of that atom's core shell, with the other electrons relaxed and the nuclei held, as in the main line of an X-ray photoelectron spectrum (XPS). It counts from the Fermi level. For a shift from a gas, the clean face's work function is added. A shift is this line less the other, so that a positive one is a higher binding energy. Its initial-state part is the change in the depth of the shell's Kohn–Sham level without a hole, and its final-state part is the rest, which is negative where the hole is better screened. Satellites, multiplets and vibrations are left out.", "method": "Plane-wave PAW DFT in VASP 6.6.1, in r²SCAN, RPBE and PBEsol, all on that one structure, with a cutoff of 450 eV, real-space projectors, Gaussian smearing of 0.15 eV, a shifted 3×3 mesh, and the Coulomb kernel cut off across the vacuum. The PAW files are Ni, Si_GW, Ga_d and Cl_GW. Each energy is the difference of two self-consistent total energies, with and without the hole (ΔSCF). The hole is spherical and has no spin, and the rest of the core is frozen. The runs have no spin. The electron goes to the Fermi level. Our own classical correction, for a charge and its mirror image with the calculated dipole, takes out the repulsion of the hole's periodic images. Charges are Bader's, from critic2, and count the hole's own. They're only a rough guide to a shift, since a hole makes its atom's basin swell, and the border between two atoms of one element moves easily. So a species' gain of Bader electrons overstates what the hole draws from the slab, most of all where its atom is bonded to the surface. A bond here is a distance within about 0.4 Å of the sum of two covalent radii.", "scale": "The calculation gives only differences, so each functional is made to match one measured line of each element, which no shift depends on: Ga 2p3/2 at 1116.4 eV from the Fermi level in gallium (as given by the X-Ray Data Booklet); Cl 2p3/2 at 207.39 eV in HCl gas (as given by Beach, 1985); Ni 2p3/2 at 852.8 eV from the Fermi level in NiAl (as given by Hsu et al., 1988); Si 2p3/2 at 107.1 eV in SiH4 gas (our estimate from the 107.3 eV that Ozaki et al., 2016 give for Si 2p, which we take for the doublet's centre).", "known_errors": "Our lab check was on faces of metals, clean and with atoms or small molecules. r²SCAN missed 19 measured shifts of the substrate's own top atoms by 0.07 eV on average, or 20% of their mean size (RPBE by 0.06 eV and PBEsol by 0.06 eV), and by 0.1 at most, and had the right sign in 15 of the 15 of 0.2 eV or more. It missed 34 binding energies by 0.20 eV on average, or 0.05% (RPBE by 0.26 eV and PBEsol by 0.27 eV), and by 0.7 at most. In a change of those from one species or surface to another it missed by 0.29 eV, or 23% of the changes' mean size. That met our own marks. It had no case like this one, with such a species on this sort of substrate, so these values' errors may be larger. The scale of Ga and Ni is set in a metallic crystal, and carries over to other materials less well. On such scales r²SCAN's binding energies of gases were off from measurements by -0.1 to +0.1 eV for Sn, -1.2 to -0.3 eV for Ti, -1.1 to -0.3 eV for Cr, +0.3 to +0.4 eV for Fe and +0.2 to +0.9 eV for Co (at most 0.3%), and no other element was tested. A distance between such a line and another element's has that error too, and shifts between like compounds should be surer. On the molecules by which we chose the PAW files, r²SCAN's shifts differed on average from those of all-electron PySCF, whose whole core relaxes, by 0.04 eV for Ga (2%; 4 molecules; 0.29 eV in the final-state part alone), 0.09 eV for Cl (3%; 7 molecules; 0.03 eV in the final-state part alone), 0.08 eV for Ni (8%; 3 molecules; 0.23 eV in the final-state part alone) and 0.18 eV for Si (7%; 6 molecules; 0.11 eV in the final-state part alone). In tests on Al, Cu or Ru, a line moved by 0.02 eV on average and 0.07 at most with the holes twice as far apart, at the same coverage (6 holes, in PBEsol); by 0.01 eV on average and 0.02 at most with a finer k-mesh (6 holes, in PBEsol); by 0.04 eV on average and 0.14 at most with a cutoff of 600 eV and exact projectors (6 holes, in r²SCAN). At the top of a tall species the holes' distance moved one by 0.11 eV. No thicker slab of a metal was tested. No shift of a surface species from a free molecule was checked against measurements, and such a one also has the error of the face's vacuum level. The lines are for this coverage, and include the field of the species in the other cells. In three PBEsol tests outside metals, a quarter of the coverage moved a line by 0.14 to 0.37 eV, or 14 to 27% of the species' change to the vacuum level. A line also depends on its structure: bonds 0.02 Å shorter moved one molecule's Hf 4f by 0.22 eV.", "doubts_on_the_structure": ["It counts as whole, but has 1 Ga–Cl bond stretched by over 18%, and so has gone part of the way to a reaction."], "substrate": {"about": "Its own lines are of a hole in a supercell of 96 atoms of the bulk crystal, at the slab's calculated lattice. The scales' crystals have lattices of their own, so even a pure metal's line can differ a little from the one that sets its scale.", "binding_energy_eV": {"Ni 2p3/2": {"r²SCAN": 853.74, "RPBE": 853.68, "PBEsol": 853.66}, "Si 2p3/2": {"r²SCAN": 99.57, "RPBE": 99.68, "PBEsol": 99.77}}, "clean_face's_work_function_eV": {"r²SCAN": 4.72, "RPBE": 4.54, "PBEsol": 4.73}, "work_function_with_the_species_in_r²SCAN_eV": 5.39}, "lines": [{"line": "Ga 2p3/2", "atom": "Ga1", "which_is": "Ga in GaCl3, bonded to 3 Cl, and to Si of the surface", "atoms_like_it_with_itself": 1, "bond_lengths_ang": {"Cl": [2.14, 2.3, 2.49], "surface Si": [2.4]}, "height_over_the_clean_face's_outermost_heavy_atom_ang": 2.2, "binding_energy_eV": {"r²SCAN": 1117.5, "RPBE": 1117.36, "PBEsol": 1117.31}, "in_r²SCAN": {"bader_charge_without_and_with_the_hole_e": [1.03, 1.01], "species'_gain_of_bader_electrons_with_the_hole": 0.9, "correction_for_the_hole's_images_already_included_eV": -0.02}}, {"line": "Cl 2p3/2", "atom": "Cl2", "which_is": "Cl in GaCl3, bonded to Ga, and to Si of the surface", "atoms_like_it_with_itself": 1, "bond_lengths_ang": {"Ga": [2.49], "surface Si": [2.21]}, "height_over_the_clean_face's_outermost_heavy_atom_ang": 2.0, "binding_energy_eV": {"r²SCAN": 199.15, "RPBE": 199.12, "PBEsol": 199.14}, "in_r²SCAN": {"bader_charge_without_and_with_the_hole_e": [-0.71, -0.08], "species'_gain_of_bader_electrons_with_the_hole": 0.52, "correction_for_the_hole's_images_already_included_eV": -0.02}}, {"line": "Cl 2p3/2", "atom": "Cl3", "which_is": "Cl in GaCl3, bonded to Ga, and to Ni of the surface", "atoms_like_it_with_itself": 1, "bond_lengths_ang": {"Ga": [2.3], "surface Ni": [2.34]}, "height_over_the_clean_face's_outermost_heavy_atom_ang": 2.3, "binding_energy_eV": {"r²SCAN": 198.56, "RPBE": 198.58, "PBEsol": 198.6}, "in_r²SCAN": {"bader_charge_without_and_with_the_hole_e": [-0.57, -0.01], "species'_gain_of_bader_electrons_with_the_hole": 0.6, "correction_for_the_hole's_images_already_included_eV": -0.03}}, {"line": "Cl 2p3/2", "atom": "Cl4", "which_is": "Cl in GaCl3, bonded to Ga", "atoms_like_it_with_itself": 1, "bond_lengths_ang": {"Ga": [2.14]}, "height_over_the_clean_face's_outermost_heavy_atom_ang": 4.2, "doubt": "The hole draws much of an electron from the slab, although it lies over 4 Å above the surface. That state may be weak in a spectrum, whose main line would then lie higher.", "binding_energy_eV": {"r²SCAN": 198.51, "RPBE": 198.54, "PBEsol": 198.5}, "in_r²SCAN": {"bader_charge_without_and_with_the_hole_e": [-0.57, 0.07], "species'_gain_of_bader_electrons_with_the_hole": 0.64, "correction_for_the_hole's_images_already_included_eV": -0.2}}, {"line": "Ni 2p3/2", "atom": "Ni5", "which_is": "surface Ni bonded to 4 Si, and to Cl of the species", "atoms_like_it_with_itself": 1, "bond_lengths_ang": {"Si": [2.24, 2.28, 2.29, 2.37], "species Cl": [2.34]}, "height_over_the_clean_face's_outermost_heavy_atom_ang": 0.2, "binding_energy_eV": {"r²SCAN": 852.92, "RPBE": 852.87, "PBEsol": 852.87}, "shifts": [{"from": "the substrate's own line", "eV": {"r²SCAN": -0.82, "RPBE": -0.81, "PBEsol": -0.79}, "initial-state_part_in_r²SCAN_eV": -0.8, "final-state_part_in_r²SCAN_eV": -0.02}], "in_r²SCAN": {"bader_charge_without_and_with_the_hole_e": [-0.31, 0.04], "correction_for_the_hole's_images_already_included_eV": 0.0}}, {"line": "Si 2p3/2", "atom": "Si6", "which_is": "surface Si bonded to 4 Ni and Si, and to Ga of the species", "atoms_like_it_with_itself": 1, "bond_lengths_ang": {"Ni": [2.28, 2.4, 2.42, 2.44], "Si": [2.48], "species Ga": [2.4]}, "height_over_the_clean_face's_outermost_heavy_atom_ang": 0.2, "binding_energy_eV": {"r²SCAN": 99.16, "RPBE": 99.27, "PBEsol": 99.41}, "shifts": [{"from": "the substrate's own line", "eV": {"r²SCAN": -0.4, "RPBE": -0.41, "PBEsol": -0.36}, "initial-state_part_in_r²SCAN_eV": -0.4, "final-state_part_in_r²SCAN_eV": 0.0}], "in_r²SCAN": {"bader_charge_without_and_with_the_hole_e": [0.23, -0.59], "correction_for_the_hole's_images_already_included_eV": 0.0}}, {"line": "Si 2p3/2", "atom": "Si7", "which_is": "surface Si bonded to 4 Ni and Si, and to Cl of the species", "atoms_like_it_with_itself": 1, "bond_lengths_ang": {"Ni": [2.28, 2.36, 2.38, 2.43], "Si": [2.45], "species Cl": [2.21]}, "height_over_the_clean_face's_outermost_heavy_atom_ang": 0.0, "binding_energy_eV": {"r²SCAN": 99.94, "RPBE": 100.0, "PBEsol": 100.11}, "shifts": [{"from": "the substrate's own line", "eV": {"r²SCAN": 0.37, "RPBE": 0.33, "PBEsol": 0.34}, "initial-state_part_in_r²SCAN_eV": 0.31, "final-state_part_in_r²SCAN_eV": 0.06}], "in_r²SCAN": {"bader_charge_without_and_with_the_hole_e": [0.72, -0.05], "correction_for_the_hole's_images_already_included_eV": 0.0}}], "agreement_of_the_functionals": {"shifts_whose_sign_they_agree_on": 3, "shifts_whose_sign_they_disagree_on": 0, "their_mean_span": "0.04 eV, or 8% of the shifts' mean size"}, "clean_face's_top_atoms'_binding_energies_in_r²SCAN_eV": ["Si bonded to 4 Ni and Si, 0.0 Å deep: 98.99", "Ni bonded to 4 Si, 0.0 Å deep: 852.90", "Si bonded to 5 Ni, 0.0 Å deep: 99.49", "Ni bonded to 5 Si, 0.1 Å deep: 852.82", "Ni bonded to 6 Si, 1.4 Å deep: 853.49", "Si bonded to 6 Ni and Si, 1.7 Å deep: 99.35", "Ni bonded to 6 Si, 2.0 Å deep: 853.55"], "structure": {"about": "In Å, with z along the outward normal. The atoms with lines are numbered, and the rest of the species and the slab's nearest atoms follow.", "cell_ang": [[10.179, 0.0, 0.0], [0.0, 11.095, 0.0], [0.0, 0.0, 21.0]], "atoms": ["Ga1 0.00 0.00 0.00", "Cl2 2.41 -0.62 -0.20", "Cl3 -0.50 -2.25 0.05", "Cl4 -0.12 0.72 2.01", "Ni5 0.24 -3.00 -2.03", "Si6 -0.56 1.12 -2.05", "Si7 1.97 -1.52 -2.18", "Si 1.19 -3.91 -3.85", "Ni -2.25 2.65 -2.19", "Si -1.16 -2.13 -3.63", "Ni 2.85 -3.71 -2.34", "Si -0.47 -5.25 -2.26", "Ni 0.40 -0.46 -3.61", "Ni -2.13 0.11 -3.55", "Ni 2.92 0.15 -3.66", "Ni 0.28 3.40 -2.31", "Si 3.86 -2.07 -3.63", "Si 1.25 1.74 -3.63", "Ni -2.26 -3.74 -2.33", "Si -1.29 3.60 -3.91", "Si 1.99 -0.98 -5.43", "Si -0.55 0.65 -5.40", "Ni 0.31 -2.49 -5.46", "Si 4.51 1.26 -2.32", "Si -3.13 -1.54 -2.26", "Si -3.70 1.77 -3.65"]}, "run_times": ["the ground state of a slab in VASP, in PBEsol and then RPBE and then r²SCAN (84 atoms): 1,904 s on 16 vCPUs (AMD EPYC).", "a core hole of a slab in VASP, in PBEsol and then RPBE and then r²SCAN, 7 runs (84 atoms): 1,020 to 1,646 s each on 16 vCPUs (AMD EPYC, Intel Xeon)."]}